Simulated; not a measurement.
{"series": "Crystals in Immm with 2 Ca, 2 Pd and 1 X in the primitive cell: Hall coefficients", "what_changes": "the element X, and at times its site or the structure's type", "about": "These values are gathered from the members' own records, and the series may have further members that aren't given here. A pair of members is compared in the methods that have both. The methods disagree on it if two put it in opposite orders, each by more than any stated margin, and it's otherwise too close to tell if one is within that margin. Signs are counted likewise. A percentage is null where the mean size is within the margin. Agreement between methods doesn't show that they're right.", "quantities": [{"quantity": "the mean weak-field Hall coefficient at 295 K, for equal mean free paths, in 1e-10 m³/C", "methods_and_checks": ["Plane-wave PAW DFT, on perfect crystals at zero pressure, some of which may really be disordered, or stable only at another pressure or temperature. The main method is r²SCAN. Every method takes the main one's 0 K lattice. The transport is semiclassical, and the scattering isn't calculated: all states are assumed to have equal paths. The mean is a third of the Hall tensor's trace, and is negative for electrons. Our Hall coefficients missed their lab check, which was fixed beforehand for equal paths. In 15 nonmagnetic compounds at room temperature, two of them silicides and none an aluminide, the main method's differed from the measured ones by a median 59%, with one sign wrong, and 5 of 14 elements' signs were wrong too. For equal times the compounds' differed by 57%, with no sign wrong. With the phonons' own scattering they differed by 39%, with no sign wrong, in the 14 that gave a value. Most of the measurements are of films or were read off figures, and three doubtful ones were left out. Other studies of three of our worst misses, which we looked for only afterwards, differ from those used by up to tenfold and lie nearer to ours, so these figures may overstate our errors up to twofold."], "members": [{"member": "Ca2MgPd2 (Immm)", "note": "The mean Hall coefficient's sign depends on the scattering: r²SCAN's for equal paths is the opposite of that for equal times, and so may be wrong. In r²SCAN its bands' parts of the mean Hall coefficient for equal paths nearly cancel, so unequal scattering could change even its sign.", "r²SCAN": 0.538, "PBEsol": 0.902, "LAK": 0.284, "HSE06": 0.371, "r²SCAN with spin–orbit coupling": 0.538}, {"member": "Ca2Pd2Ag (Immm)", "r²SCAN": -3.18, "PBEsol": -3.11, "LAK": -3.16, "HSE06": -3.04, "r²SCAN with spin–orbit coupling": -3.18}, {"member": "Ca2Pd2Cd (Immm)", "note": "In HSE06 the program warned of a possible lower state, with a gap or unpaired spins, though true metals can get that warning too. None was searched for. In r²SCAN its bands' parts of the mean Hall coefficient for equal paths nearly cancel, so unequal scattering could change even its sign.", "r²SCAN": -0.389, "PBEsol": -0.207, "LAK": -0.338, "HSE06": -0.488, "r²SCAN with spin–orbit coupling": -0.433}], "agreement": {"margin": 0.05, "all methods": {"on_each_member's_sign": {"agree": 3, "disagree": 0}, "on_each_pair's_order": {"agree": 3, "disagree": 0}}, "PBEsol against r²SCAN": {"on_each_member's_sign": {"agree": 3, "disagree": 0}, "on_each_pair's_order": {"agree": 3, "disagree": 0}, "mean_difference": 0.205, "mean_absolute_difference_as_percent_of_the_mean_size": 15.0, "mean_absolute_difference_in_changes_between_members_as_percent_of_their_mean_size": 7.9}, "LAK against r²SCAN": {"on_each_member's_sign": {"agree": 3, "disagree": 0}, "on_each_pair's_order": {"agree": 3, "disagree": 0}, "mean_difference": -0.061, "mean_absolute_difference_as_percent_of_the_mean_size": 7.9, "mean_absolute_difference_in_changes_between_members_as_percent_of_their_mean_size": 8.2}, "HSE06 against r²SCAN": {"on_each_member's_sign": {"agree": 3, "disagree": 0}, "on_each_pair's_order": {"agree": 3, "disagree": 0}, "mean_difference": -0.042, "mean_absolute_difference_as_percent_of_the_mean_size": 9.9, "mean_absolute_difference_in_changes_between_members_as_percent_of_their_mean_size": 8.3}, "r²SCAN with spin–orbit coupling against r²SCAN": {"on_each_member's_sign": {"agree": 3, "disagree": 0}, "on_each_pair's_order": {"agree": 3, "disagree": 0}, "mean_difference": -0.0147, "mean_absolute_difference_as_percent_of_the_mean_size": 1.1, "mean_absolute_difference_in_changes_between_members_as_percent_of_their_mean_size": 1.2}}}, {"quantity": "the mean weak-field Hall coefficient at 295 K, for equal relaxation times, in 1e-10 m³/C", "methods_and_checks": ["Plane-wave PAW DFT, on perfect crystals at zero pressure, some of which may really be disordered, or stable only at another pressure or temperature. The main method is r²SCAN. Every method takes the main one's 0 K lattice. The transport is semiclassical, and the scattering isn't calculated: all states are assumed to have equal times. The mean is a third of the Hall tensor's trace, and is negative for electrons. Our Hall coefficients missed their lab check, which was fixed beforehand for equal paths. In 15 nonmagnetic compounds at room temperature, two of them silicides and none an aluminide, the main method's differed from the measured ones by a median 59%, with one sign wrong, and 5 of 14 elements' signs were wrong too. For equal times the compounds' differed by 57%, with no sign wrong. With the phonons' own scattering they differed by 39%, with no sign wrong, in the 14 that gave a value. Most of the measurements are of films or were read off figures, and three doubtful ones were left out. Other studies of three of our worst misses, which we looked for only afterwards, differ from those used by up to tenfold and lie nearer to ours, so these figures may overstate our errors up to twofold."], "members": [{"member": "Ca2MgPd2 (Immm)", "note": "The mean Hall coefficient's sign depends on the scattering: r²SCAN's for equal paths is the opposite of that for equal times, and so may be wrong. In r²SCAN its bands' parts of the mean Hall coefficient for equal paths nearly cancel, so unequal scattering could change even its sign.", "r²SCAN": -0.116, "PBEsol": 0.133, "LAK": -0.281, "HSE06": -0.436, "r²SCAN with spin–orbit coupling": -0.203}, {"member": "Ca2Pd2Ag (Immm)", "r²SCAN": -2.53, "PBEsol": -2.56, "LAK": -2.53, "HSE06": -2.45, "r²SCAN with spin–orbit coupling": -2.53}, {"member": "Ca2Pd2Cd (Immm)", "note": "In HSE06 the program warned of a possible lower state, with a gap or unpaired spins, though true metals can get that warning too. None was searched for. In r²SCAN its bands' parts of the mean Hall coefficient for equal paths nearly cancel, so unequal scattering could change even its sign.", "r²SCAN": -1.35, "PBEsol": -1.1, "LAK": -1.54, "HSE06": -1.47, "r²SCAN with spin–orbit coupling": -1.35}], "agreement": {"margin": 0.05, "all methods": {"on_each_member's_sign": {"agree": 2, "disagree": 1}, "on_each_pair's_order": {"agree": 3, "disagree": 0}}, "PBEsol against r²SCAN": {"on_each_member's_sign": {"agree": 2, "disagree": 1}, "on_each_pair's_order": {"agree": 3, "disagree": 0}, "mean_difference": 0.156, "mean_absolute_difference_as_percent_of_the_mean_size": 13.2, "mean_absolute_difference_in_changes_between_members_as_percent_of_their_mean_size": 11.6}, "LAK against r²SCAN": {"on_each_member's_sign": {"agree": 3, "disagree": 0}, "on_each_pair's_order": {"agree": 3, "disagree": 0}, "mean_difference": -0.118, "mean_absolute_difference_as_percent_of_the_mean_size": 8.9, "mean_absolute_difference_in_changes_between_members_as_percent_of_their_mean_size": 7.9}, "HSE06 against r²SCAN": {"on_each_member's_sign": {"agree": 3, "disagree": 0}, "on_each_pair's_order": {"agree": 3, "disagree": 0}, "mean_difference": -0.12, "mean_absolute_difference_as_percent_of_the_mean_size": 13.0, "mean_absolute_difference_in_changes_between_members_as_percent_of_their_mean_size": 16.6}, "r²SCAN with spin–orbit coupling against r²SCAN": {"on_each_member's_sign": {"agree": 3, "disagree": 0}, "on_each_pair's_order": {"agree": 3, "disagree": 0}, "mean_difference": -0.029, "mean_absolute_difference_as_percent_of_the_mean_size": 2.2, "mean_absolute_difference_in_changes_between_members_as_percent_of_their_mean_size": 3.6}}}, {"quantity": "the transverse magnetoresistance at 295 K, in 10 T and for a path of 10 nm, in %", "methods_and_checks": ["Plane-wave PAW DFT, on perfect crystals at zero pressure, some of which may really be disordered, or stable only at another pressure or temperature. The main method is r²SCAN. Every method takes the main one's 0 K lattice. The transport is semiclassical, and the scattering isn't calculated: all states are assumed to have equal paths. It's a mean over three axes at right angles, and has no lab check."], "members": [{"member": "Ca2MgPd2 (Immm)", "r²SCAN": 1.4, "PBEsol": 1.4, "LAK": 1.4, "HSE06": 1.4, "r²SCAN with spin–orbit coupling": 1.3}, {"member": "Ca2Pd2Ag (Immm)", "r²SCAN": 0.81, "PBEsol": 0.83, "LAK": 0.8, "HSE06": 0.82, "r²SCAN with spin–orbit coupling": 0.8}, {"member": "Ca2Pd2Cd (Immm)", "note": "In HSE06 the program warned of a possible lower state, with a gap or unpaired spins, though true metals can get that warning too. None was searched for.", "r²SCAN": 1.3, "PBEsol": 1.3, "LAK": 1.4, "HSE06": 1.4, "r²SCAN with spin–orbit coupling": 1.3}], "agreement": {"margin": 0.01, "all methods": {"on_each_member's_sign": {"agree": 3, "disagree": 0}, "on_each_pair's_order": {"agree": 2, "disagree": 0, "too_close_to_tell": 1}}, "PBEsol against r²SCAN": {"on_each_member's_sign": {"agree": 3, "disagree": 0}, "on_each_pair's_order": {"agree": 3, "disagree": 0}, "mean_difference": 0.00667, "mean_absolute_difference_as_percent_of_the_mean_size": 0.6, "mean_absolute_difference_in_changes_between_members_as_percent_of_their_mean_size": 3.4}, "LAK against r²SCAN": {"on_each_member's_sign": {"agree": 3, "disagree": 0}, "on_each_pair's_order": {"agree": 2, "disagree": 0, "too_close_to_tell": 1}, "mean_difference": 0.03, "mean_absolute_difference_as_percent_of_the_mean_size": 3.1, "mean_absolute_difference_in_changes_between_members_as_percent_of_their_mean_size": 18.6}, "HSE06 against r²SCAN": {"on_each_member's_sign": {"agree": 3, "disagree": 0}, "on_each_pair's_order": {"agree": 2, "disagree": 0, "too_close_to_tell": 1}, "mean_difference": 0.0367, "mean_absolute_difference_as_percent_of_the_mean_size": 3.1, "mean_absolute_difference_in_changes_between_members_as_percent_of_their_mean_size": 16.9}, "r²SCAN with spin–orbit coupling against r²SCAN": {"on_each_member's_sign": {"agree": 3, "disagree": 0}, "on_each_pair's_order": {"agree": 2, "disagree": 0, "too_close_to_tell": 1}, "mean_difference": -0.0367, "mean_absolute_difference_as_percent_of_the_mean_size": 3.1, "mean_absolute_difference_in_changes_between_members_as_percent_of_their_mean_size": 16.9}}}]}